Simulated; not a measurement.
{"formula": "Na5Hf2F13", "space_group": "C2/m", "property": "doping limits", "method": {"name": "r²SCAN supercells of the charged native defects, at one k-point, corrected for their size, and set against HSE06's band edges", "program": "VASP 6.6.1, with our DFT code for the band edges and the permittivity, and pydefect 0.10.1 for the correction", "known_error": "Where two crystals' limits differed by 0.75 eV or more, the one with the lower value had reached the higher measured carrier density in 26 of 26 p-type pairs, mostly against three oxides, and 36 of 47 n-type ones, and in wide gaps the limits can be too hopeful by 0.7 eV or more."}, "notes": ["The limits are from vacancies of Na, Hf and F; the vacancy of a whole Hf₂F₁₃ ion; interstitial Na, Hf and F; the antisites F on Na, F on Hf, Na on F, Hf on F, Hf on Na and Na on Hf. Of the sites of F, only three were calculated. Net charges are in brackets, with any spin. With its electrons paired, each is taken at its usual charges, or, if it has none, at growing charges of both signs, up to one that is too great for it, and beyond 4 only as far as its ions' full charges lead. Unpaired electrons are tried where one of those states has a level for them. A listed state needn't be the defect's stable one anywhere in the gap, and at a high charge may include carriers that the host traps beside it. No molecular ion was calculated as an interstitial. The supercell has 60 atoms, and its images lie 9.9 Å apart. There, at one mean-value k-point, away from Γ, VASP relaxed 106 defect structures with PBEsol, and then, with r²SCAN, each defect's best at each charge that it held. A relaxation stops, often at its first step in the second functional, once it is predicted to gain under 4 meV more in the first or 8 meV in the second, and that gain is counted. One that runs out of steps may have up to 50 meV left. The size correction (after Kumagai and Oba) uses a static permittivity of 5.8 to 6.8 by axis.", "A limit is the Fermi level at which the first of these native defects costs nothing, and says nothing of whether a dopant dissolves or is shallow. The growth may be as rich in F as the element is at 0 K, and isn't limited by the hot gas.", "The remaining notes are on the crystal's structure and ground state.", "The gap of a halide in r²SCAN is typically 25 to 35% too narrow, by our tests."], "caution": "Some of these results are doubtful; see the notes after them.", "values": {"host_band_gap_eV": 9.02, "p_type_limit_above_valence_band_eV": null, "n_type_limit_below_conduction_band_eV": 1.08, "growth_for_these_limits": "the best for each doping", "are_only_lower_bounds": true}, "structure": {"cell": {"a": 11.526, "b": 5.476, "c": 8.376, "beta": 97.25}, "sites": [["Na", "2a", 0, 0, 0], ["Na", "4i", 0.164, 0, 0.4278], ["Na", "4i", 0.2777, 0, 0.8456], ["Hf", "4i", 0.4268, 0, 0.2558], ["F", "2d", 0, 0.5, 0.5], ["F", "8j", 0.0619, 0.2618, 0.2498], ["F", "8j", 0.1337, 0.2741, 0.9303], ["F", "8j", 0.1814, 0.2624, 0.6429]], "relaxed_in": "r²SCAN", "starting_structure": "a measured one from the Crystallography Open Database"}, "ground_state": {"method": "r²SCAN", "program": "our DFT code", "energy_above_hull_meV_per_atom": 0, "magnetic_order": "none"}, "notes_on_the_results": {"notes": ["Aligned by the mean electrostatic potential, HSE06's valence-band top lies 1.06 eV below r²SCAN's, and its conduction-band bottom 0.36 eV above r²SCAN's, whose gap is 7.60 eV with the supercell's settings. These values leave out spin–orbit coupling, which hardly changes the ground state's gap. HSE06 can make a gap this wide too narrow, and both limits too hopeful. In our tests the limits were up to 0.7 eV too hopeful in main-group oxides and nitrides, and the gaps fell shortest in salts, while those of titanates and a tantalate were about right. The chemical potentials are bounded by the crystal's competing phases, calculated in our DFT code with r²SCAN at 0 K. Any lower form of its own formula is ignored.", "p-type limit: not settled, since the whole cell rearranged around F on Hf (3+), which might pin first. The structures that did settle put it at 0.75 eV or more, counted from the valence-band top into the gap. With the Fermi level at that value, the F vacancy (+) costs nothing. This is with chemical potentials, counted from the elements at 0 K, of −5.90 eV for Na, −21.30 eV for Hf and 0.00 eV for F, in equilibrium with F₂ and solid NaF from the Materials Project.", "In that growth, with the Fermi level at the valence-band top, the formation energies, in the order in which the donors would pin it, are −0.75 eV for the F vacancy (+), −0.57 eV for interstitial Na (+), −0.42 eV for interstitial F (+), −0.34 eV for Na on F (2+), −0.21 eV for Hf on Na (3+), 1.36 eV for the Hf₂F₁₃ vacancy (5+), 0.87 eV for F on Hf (+, spin 1), 6.15 eV for the Hf₂F₁₃ vacancy (4+, spin 1/2), 10.38 eV for Hf on F (4+, spin 1/2), 5.58 eV for Hf on Na (2+, spin 1/2), 14.36 eV for Hf on F (3+), 6.14 eV for Na on F (+, spin 1/2), 18.40 eV for Hf on F (2+, spin 1/2) and 25.18 eV for Hf on F (+). For interstitial Hf (4+), a lower form of Hf on F (3+) and Hf on F (5+) there is only a rough estimate from PBEsol, by which each would pin the Fermi level later. Around the F vacancy (+), its nearest Hf (at first 2.04 Å away) moves about 0.15 Å outwards, its 3 nearest Na (at first 2.28 to 2.41 Å away) move about 0.2 Å outwards, and its nearest F (at first 2.47 Å away) moves about 0.65 Å inwards.", "n-type limit: 1.08 eV, counted from the conduction-band bottom into the gap. With the Fermi level there, interstitial F (−) costs nothing. This is in the growth that favours n-type doping most, with chemical potentials, counted from the elements at 0 K, of −0.58 eV for Na, 0.00 eV for Hf and −5.32 eV for F, in equilibrium with elemental Hf and solid NaF from the Materials Project.", "In that growth, with the Fermi level at the conduction-band bottom, the formation energies, in the order in which the acceptors would pin it, are −1.08 eV for interstitial F (−), −0.91 eV for the Na vacancy (−), −1.69 eV for F on Na (2−), 0.17 eV for Na on Hf (3−), 0.31 eV for the F vacancy (−), 3.86 eV for Na on F (2−), 5.04 eV for Na on Hf (2−, spin 1/2), 3.78 eV for Na on F (−, spin 1/2), 4.92 eV for F on Na (−, spin 1/2), 6.45 eV for Hf on F (−), 16.63 eV for F on Hf (2−, spin 1/2) and 22.17 eV for F on Hf (−, spin 1). Where a defect costs more at a greater charge, by these energies it never takes that charge with the Fermi level in the gap. For the Hf vacancy (4−), F on Na (4−), F on Hf (3−), Na on F (3−), a lower form of Hf on F (−), Hf on F (3−) and Hf on F (2−) there is only a rough estimate from PBEsol, by which each would pin the Fermi level later. Interstitial F (−) has 1 Hf at 2.14 Å, 4 Na at 2.22 to 2.54 Å and 4 F at 2.45 Å.", "F on Na (2+), F on Na (+), Na on F (4+) and Na on F (3+) are left out, since each doesn't hold that charge here, and takes electrons from the valence band or from distant atoms. Na on F (4−) is left out, since it doesn't hold that charge here, and gives electrons to the conduction band or to distant atoms. F on Hf (5−) is left out, since it gave no energy, so a limit may in truth lie deeper in the gap. Whether a defect holds a charge was tested only in PBEsol or r²SCAN, so a state that is left out might be held with the Fermi level between r²SCAN's band edge and HSE06's. One of the runs for each of F on Na (4−), F on Hf (−, spin 1) and F on Hf (3−) gave no usable energy, so a cheaper form may have been missed.", "A self-trapped electron in the perfect crystal, which isn't counted here, costs nothing with the Fermi level 1.27 eV below the conduction-band bottom, so by this method it pins the Fermi level there first."]}, "run_times": {"this_property": ["Our DFT code, r²SCAN single point (20 atoms, 36 k-points): 10 s on 4 vCPUs (Intel Xeon).", "Our DFT code, HSE06 single point with band energies (20 atoms, 30 k-points, bands at 2 k-points): 86 s on 16 vCPUs (Intel Xeon).", "Our DFT code, r²SCAN single point with band energies (20 atoms, 72 k-points, bands at 4 k-points): 13 s on 4 vCPUs (Intel Xeon).", "Our DFT code, r²SCAN DFPT Γ-point phonons, permittivity and Born charges with their ground state (20 atoms, 36 k-points, further k-points of its own for the field's response): 45 s on 16 vCPUs (Intel Xeon).", "pydefect, finite-size charge corrections, 129 runs: 1 to 3 s each on 4 vCPUs (AMD EPYC), summing to 4.3 min.", "Its runs, timed or not, include those on the perfect crystal, and any on an element, but not those behind its hull of competing phases."]}}